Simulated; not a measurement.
{"formula": "CuInSnSe4", "space_group": "I-4", "property": "large polarons", "method": {"name": "r²SCAN+rVV10, by Fröhlich's model and Feynman's solution of it, from the band masses, the Born charges and the vibrations at Γ, with the response to a field in r²SCAN", "program": "dft", "known_error": "In our tests on six simple semiconductors and halides, the electrons' coupling lay within 20% of the value that follows from measurements in five (listed by Devreese, arXiv:cond-mat/0004497) and was half of it in CuCl (whose measured phonon we took from memory), and holes, edges of d or f bands and compounds of Pb, Bi or Po weren't tested."}, "notes": ["Spin–orbit coupling is left out. Where an edge is made of the levels of In or Sn or Se, other than s levels, it can change that carrier's mass severalfold, and the other values change with the mass.", "Masses are in electron masses, at the polar phonons' energy from each band edge, and α is the Fröhlich coupling. The model leaves out short-range forces, which can trap a carrier whatever its α.", "The remaining notes are on the crystal's structure and ground state.", "r²SCAN+rVV10 puts Cu's and Ag's filled d levels too high, so such a compound's gap is typically 0.6 to 1.1 eV too narrow, and can close."], "caution": "Some of these results are doubtful; see the notes after them.", "structure": {"cell": {"a": 5.715, "c": 11.284}, "sites": [["Cu", "2a", 0, 0, 0], ["In", "2b", 0, 0, 0.5], ["Sn", "2c", 0, 0.5, 0.25], ["Se", "8g", 0.2154, 0.2548, 0.8693]], "relaxed_in": "r²SCAN+rVV10", "starting_structure": "a calculated one from the Materials Project"}, "values": {"electron_frohlich_coupling": 0.204, "electron_polaron_binding_meV": 4.7, "electron_polaron_mass_m_e": 0.12, "hole_frohlich_coupling": 0.475, "hole_polaron_binding_meV": 11, "hole_polaron_mass_m_e": 0.7, "mean_longitudinal_polar_phonon_meV": 23}, "ground_state": {"method": "r²SCAN+rVV10", "program": "dft", "energy_above_hull_meV_per_atom": 14, "magnetic_order": "none"}, "notes_on_the_results": {"notes": ["ε∞ is 9.21 and ε₀ is 11.9, and 1/ε∞ − 1/ε₀, as a mean over directions, is 0.0247. The longitudinal polar modes that screen most lie between 9 and 29 meV. One mean stands for them only roughly.", "Electrons, at Γ: the conductivity mass is 0.11, and α uses ⟨√m⟩² = 0.11. Summed over the polar modes, α is 0.20, and with a mean phonon of 23 meV the length √(ħ/2mω) is 38.8 Å. The polaron is bound by 4.7 meV, and its mass is 0.12.", "Holes, at Γ: the conductivity mass is 0.63, and α uses ⟨√m⟩² = 0.60, over 2 bands. Summed over the polar modes, α is 0.48, and with a mean phonon of 23 meV the length √(ħ/2mω) is 16.6 Å. The polaron is bound by 11.0 meV, and its mass is 0.70. With the band's anisotropy, the coupling adds to the polaron's mass, to first order, as α = 0.60 would in a round band. By direction and band, the masses run from about 0.096 to 5.1 or more, so one mass stands for them only roughly.", "Each band within 0.12 eV of an edge is calculated out to 0.4 Å⁻¹ from it, and interpolated smoothly between the calculated directions. The conductivity mass is from the carriers' mean squared speed in those bands, by Boltzmann's weights. Their kT is set to two fifths of the phonons' energy, so that a parabolic band's current would be carried at that energy.", "For the coupling and the range of masses, a band is taken as a parabola in each direction, which understates α and the polaron's mass where it flattens further out. Where it doesn't reach the phonons' energy, the parabola is fitted where it comes nearest to that, and is rough. In the coupling, a split-off band counts by its Boltzmann factor at 300 K, or is left out if it's over 0.04 eV away and flat in some direction. A polaron's mass is the conductivity mass times the factor that Feynman's whole solution gives for the ellipsoid that best fits its band.", "With so narrow a calculated gap, ε∞ and a light band's mass can be far off, and the polarons' values with them."]}, "run_times": {"this_property": ["r²SCAN+rVV10 finite-difference Γ-point phonons with their ground state (7 atoms, 200 k-points): 7.9 min on 4 vCPUs (Intel Xeon Platinum 8488C).", "r²SCAN DFPT permittivity and Born charges with their ground state (7 atoms, 200 k-points, further k-points of its own for the field's response): 84 s on 4 vCPUs (AMD EPYC 9R45).", "r²SCAN+rVV10 single point with band energies (7 atoms, 128 k-points, bands at 49 k-points): 21 s on 4 vCPUs (AMD EPYC).", "r²SCAN+rVV10 single point with band energies (7 atoms, 128 k-points, bands at 169 k-points): 34 s on 4 vCPUs (Intel Xeon).", "Together these used 41 vCPU-minutes."]}}